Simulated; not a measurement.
{"formula": "PbBiS2F", "space_group": "P4/nmm", "property": "spin–orbit splittings at the band edges", "method": {"name": "r²SCAN with spin–orbit coupling", "program": "dft", "known_error": "In our tests on 11 semiconductors with no atom heavier than tellurium, r²SCAN's split-off energies were typically 5% under the measured ones (in Carrier and Wei, arXiv:cond-mat/0403409), while its gaps are usually too narrow, and its spin splittings have had only one test against measurement (Sakano et al., arXiv:1205.3005)."}, "notes": ["The bands, and so the gap, were made self-consistent with spin–orbit coupling, with no atom moved.", "The crystal has an inversion, which with time reversal keeps every level twofold, so no band's spins are split.", "Coordinates of k are in the reciprocal axes of the conventional cell.", "The remaining notes are on the crystal's structure and ground state.", "The ground state's two gaps alone don't show whether spin–orbit coupling has inverted the bands.", "Without spin–orbit coupling, the gap in r²SCAN+rVV10 of a compound of Pb, Bi or Po can be far wider than the real one, as it is in PbTe and Bi₂Te₃.", "With spin–orbit coupling a gap in r²SCAN+rVV10 is usually too narrow, unless the bands are inverted, so it needn't be nearer the real one than the gap without."], "caution": "Some of these results are doubtful; see the notes after them.", "values": {"r²SCAN_gap_without_the_coupling_eV": 1.25, "r²SCAN_gap_with_the_coupling_eV": 0.63, "valence_top_at": "near k = (0.46, 0, 0.5)", "conduction_bottom_at": "near k = (0.47, 0, 0.1)", "valence_spin_splitting_meV": 0, "valence_spin_splitting_coefficient_α_eV_Å": 0, "conduction_spin_splitting_meV": 0, "conduction_spin_splitting_coefficient_α_eV_Å": 0}, "structure": {"origin_choice": 2, "cell": {"a": 4.025, "c": 13.87}, "sites": [["Pb", "2c", 0.25, 0.25, 0.1103], ["Bi", "2c", 0.25, 0.25, 0.6299], ["S", "2c", 0.25, 0.25, 0.3903], ["S", "2c", 0.25, 0.25, 0.8096], ["F", "2a", 0.75, 0.25, 0]], "relaxed_in": "r²SCAN+rVV10", "starting_structure": "a calculated one, made by putting other elements into a structure from the Materials Project or the Crystallography Open Database and relaxing it with the learned potential PET-OMat"}, "ground_state": {"method": "r²SCAN+rVV10", "program": "dft", "energy_above_hull_meV_per_atom": 5, "magnetic_order": "none"}, "notes_on_the_results": {"notes": ["In so narrow a gap the coupling may have inverted the bands, which this calculation doesn't check.", "Without the coupling, neither edge is a threefold level that lies clear of the other bands, so no split-off energy is given."]}, "run_times": {"this_property": ["r²SCAN single point, 2 runs (10 atoms): 4 s (36 k-points) and 9 s (243 k-points) on 4 vCPUs (Intel Xeon).", "r²SCAN single point with band energies, 4 runs (10 atoms, 36 k-points): from 10 s (bands at 41 k-points) to 25 s (bands at 43 k-points) on 4 vCPUs (Intel Xeon), summing to 63 s.", "r²SCAN+SOC single point with band energies (10 atoms, 36 k-points, with a search for the band edges over many further k-points): 9 s on 16 vCPUs (Intel Xeon).", "Together these used 7.5 vCPU-minutes."]}}